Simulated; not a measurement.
{"formula": "Ca2B6O11", "space_group": "P2_1/c", "property": "band gap under pressure", "method": {"name": "r²SCAN, from cells of slightly less and more volume with the shape and atoms relaxed, at 0 K", "program": "dft", "known_error": "In our tests of r²SCAN on nine mostly stiff crystals without moments, the gap's dE/d ln V was on average 1.0 eV from the measured one and its dE/dP 7 meV per GPa, though a soft crystal's error per GPa can be many times that."}, "notes": ["The remaining notes are on the crystal's structure and ground state.", "The gap in r²SCAN is typically 20 to 30% too narrow, by our tests."], "caution": "Some of these results are doubtful; see the notes after them.", "structure": {"cell": {"a": 8.568, "b": 10.724, "c": 8.631, "beta": 111.31}, "sites": [["Ca", "4e", 0.0251, 0.0085, 0.2814], ["Ca", "4e", 0.4157, 0.1615, 0.6406], ["B", "4e", 0.0092, 0.2495, 0.9881], ["B", "4e", 0.196, 0.237, 0.3073], ["B", "4e", 0.24, 0.6157, 0.6212], ["B", "4e", 0.2852, 0.6554, 0.1006], ["B", "4e", 0.287, 0.0635, 0.9599], ["B", "4e", 0.4163, 0.08, 0.267], ["O", "4e", 0.0709, 0.1988, 0.1543], ["O", "4e", 0.0803, 0.6527, 0.6261], ["O", "4e", 0.1142, 0.6351, 0.0287], ["O", "4e", 0.1437, 0.195, 0.4448], ["O", "4e", 0.2199, 0.5506, 0.463], ["O", "4e", 0.2239, 0.1241, 0.8075], ["O", "4e", 0.326, 0.5352, 0.7647], ["O", "4e", 0.3458, 0.7264, 0.6376], ["O", "4e", 0.362, 0.1803, 0.3462], ["O", "4e", 0.3983, 0.5582, 0.1378], ["O", "4e", 0.3997, 0.1189, 0.0959]], "relaxed_in": "r²SCAN", "starting_structure": "a calculated one from the Materials Project"}, "values": {"gap_slope_with_pressure_meV_per_GPa": null, "gap_slope_with_log_volume_eV": null, "least_direct_gap_slope_with_log_volume_eV": null, "hydrostatic_bulk_modulus_GPa": 90.9}, "ground_state": {"method": "r²SCAN", "program": "dft", "energy_above_hull_meV_per_atom": 0, "band_gap_eV": 6.31, "magnetic_order": "none"}, "notes_on_the_results": {"notes": ["With 2% less and more volume (steps of 0.02 in ln V), and the shape and atoms relaxed, the pressure changes by +1.92 and −1.72 GPa, which is a bulk modulus of 90.9 GPa. Each 1% of volume changes a by 0.34%, b by 0.29% and c by 0.56%, and the angles too.", "The r²SCAN gap changes by +85 meV when squeezed and by −103 meV when stretched. Those make no single slope. The squeezed side alone gives a dE/d ln V of −4.27 eV and the stretched side −5.17, and neither counts as a result.", "The least direct gap changes by +104 meV when squeezed and by −124 meV when stretched. Those make no single slope. The squeezed side alone gives a dE/d ln V of −5.20 eV and the stretched side −6.20, and neither counts as a result."]}, "run_times": {"this_property": ["r²SCAN relaxation in a fixed cell, 7 runs (76 atoms, 60 k-points): from 53 s (4 steps) to 96 s (7 steps) on 16 vCPUs, summing to 8.4 min.", "r²SCAN single point with band energies, 3 runs (76 atoms, 16 k-points, bands at 57 k-points): 40 to 43 s each on 16 vCPUs (AMD EPYC), summing to 2.1 min.", "Together these used 2.8 vCPU-hours."]}}